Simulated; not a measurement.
{"series": "Bi through openings in monolayer h-BN", "what_changes": "the opening", "about": "These values are gathered from the members' own records, and the series may have further members that aren't given here. A pair of members is compared in the methods that have both. The methods disagree on it if two put it in opposite orders, each by more than any stated margin, and it's otherwise too close to tell if one is within that margin. Signs are counted likewise. A percentage is null where the mean size is within the margin. Agreement between methods doesn't show that they're right.", "quantities": [{"quantity": "the barrier for one neutral atom to pass through, from where it lands on the upper face (0 where it falls into the opening; a low one can hide a deep trap, as it leaves out the energy to get away), in eV", "methods_and_checks": ["Plane-wave PAW DFT in our DFT code, on a neutral, free-standing sheet. r²SCAN+rVV10 (in TaS₂ and NbS₂, rev-vdW-DF2) relaxed the minima and paths, which the learned potential PET-MAD-S 1.6 proposed, and the other functionals are single points at its structures. The barriers are unchecked, as we found no measured one for a metal's passage through a known opening. Against related measurements, mostly on supported sheets or bulk crystals, r²SCAN+rVV10 missed two of our marks. Taking a top under the free atom's energy plus 0.3 eV as passable, it gave 4 of 5 reported outcomes (3 of them inferred with DFT's help), but not the only one that was blocked, Au at bilayer silica. For K on graphene it gave a binding 46% (0.46 eV) stronger, and a height just over 7% lower, than those on graphite, against marks of 25% and 7%. It met our marks on 6 bond lengths in graphene's holes (1.2% off on average; 4 are EXAFS fits of N-doped carbon powders) and on adatoms' sites and magnetism (5 of 6 right, but not Co's site). The search can miss a lower path or minimum. A second one, with other random starts and twice the effort, moved 5 of 58 random cases' barriers by over 0.1 eV: one down by 0.4 eV (53%), and four up by 8 to 14%. Another learned potential led DFT to a barrier over 0.1 eV lower in 2 of 27 (by 4 to 5%), and to such a deeper minimum in 1 of 28 (by 7% of its binding). Cells about twice as large moved 10 barriers by 0.05 eV on average (1.5% of their mean, but 45% of the smallest), and their binding energies by up to 7%, though the cases that depend most on the k-mesh weren't among them. In 4 cases VASP, on the same structures, differed by up to 0.02 eV in the barrier (at most 8%) and up to 0.13 eV in the binding energy (29% of that one)."], "members": [{"member": "a 21.8° tilt boundary of pentagons and heptagons, with B–B bonds", "note": "In r²SCAN+rVV10 the cell's moment is 3 μB at the upper landing and 1 at the top, so the barrier assumes that the spin changes freely on the way.", "r²SCAN+rVV10": 7.69, "HSE06+rVV10": 7.83, "rev-vdW-DF2": 7.16, "RPBE": 7.13}, {"member": "a 21.8° tilt boundary of pentagons and heptagons, with N–N bonds", "note": "In r²SCAN+rVV10 the cell's moment is 3 μB at the upper landing and 1 at the top, so the barrier assumes that the spin changes freely on the way.", "r²SCAN+rVV10": 5.32, "HSE06+rVV10": 5.6, "rev-vdW-DF2": 4.79, "RPBE": 4.57}, {"member": "no defect", "note": "In r²SCAN+rVV10 the cell's moment is 3 μB at the upper landing and 1 at the top, so the barrier assumes that the spin changes freely on the way.", "r²SCAN+rVV10": 11.16, "HSE06+rVV10": 11.28, "rev-vdW-DF2": 10.33, "RPBE": 10.26}, {"member": "a single B vacancy", "note": "In r²SCAN+rVV10 the cell's moment is 0 μB at the upper landing and 2 at the top, so the barrier assumes that the spin changes freely on the way. The program couldn't confirm that the top is a first-order saddle. At the top an electronic state lies 0.05 eV under the one that the band followed. Its energy is given, though the structure isn't that state's own saddle.", "r²SCAN+rVV10": 6.94, "HSE06+rVV10": 7.06, "rev-vdW-DF2": 6.65, "RPBE": 6.5}, {"member": "a single B vacancy whose 3 rim atoms are replaced by O", "note": "In r²SCAN+rVV10 the cell's moment is 3 μB at the upper landing and 1 at the top, so the barrier assumes that the spin changes freely on the way.", "r²SCAN+rVV10": 6.15, "HSE06+rVV10": 6.11, "rev-vdW-DF2": 5.54, "RPBE": 5.78}, {"member": "a single N vacancy", "r²SCAN+rVV10": 7.92, "HSE06+rVV10": 7.72, "rev-vdW-DF2": 7.67, "RPBE": 7.83}, {"member": "a divacancy", "note": "In r²SCAN+rVV10 the opening holds the atom 4.8 eV more tightly than the perfect sheet does, so getting away costs more than passing.", "r²SCAN+rVV10": 2.66, "HSE06+rVV10": 2.57, "rev-vdW-DF2": 2.63, "RPBE": 2.71}, {"member": "a four-atom hole (one B and its three neighbours)", "r²SCAN+rVV10": 3.18, "HSE06+rVV10": 3.18, "rev-vdW-DF2": 3.18, "RPBE": 3.46}, {"member": "a four-atom hole (one N and its three neighbours)", "note": "In r²SCAN+rVV10 the opening holds the atom 6.3 eV more tightly than the perfect sheet does, so getting away costs more than passing.", "r²SCAN+rVV10": 0.16, "HSE06+rVV10": 0.14, "rev-vdW-DF2": 0.24, "RPBE": 0.3}, {"member": "a four-atom hole (one N and its three neighbours) whose 6 rim atoms are replaced by O", "note": "In r²SCAN+rVV10 the cell's moment is 3 μB at the upper landing and 1 at the top, so the barrier assumes that the spin changes freely on the way.", "r²SCAN+rVV10": 2.58, "HSE06+rVV10": 2.45, "rev-vdW-DF2": 2.03, "RPBE": 3.0}, {"member": "a four-atom hole (one N and its three neighbours) whose 6 rim atoms each carry one H", "note": "In r²SCAN+rVV10 the cell's moment is 3 μB at the upper landing and 1 at the top, so the barrier assumes that the spin changes freely on the way.", "r²SCAN+rVV10": 2.73, "HSE06+rVV10": 2.66, "rev-vdW-DF2": 2.32, "RPBE": 2.68}, {"member": "a six-atom hole (one ring)", "note": "From above the atom relaxes as far as it does from below, so no barrier was found on the way in. What holds it back is the depth of its minimum. In r²SCAN+rVV10 the opening holds the atom 4.4 eV more tightly than the perfect sheet does, so getting away costs more than passing.", "r²SCAN+rVV10": 0.0}, {"member": "a six-atom hole (one ring) whose 6 rim atoms each carry one H", "note": "In r²SCAN+rVV10 the cell's moment is 3 μB at the upper landing and 1 at the top, so the barrier assumes that the spin changes freely on the way.", "r²SCAN+rVV10": 2.12, "HSE06+rVV10": 2.05, "rev-vdW-DF2": 1.73, "RPBE": 1.95}], "agreement": {"margin": 0.1, "all methods": {"on_each_member's_sign": {"agree": 12, "disagree": 0}, "on_each_pair's_order": {"agree": 62, "disagree": 3, "too_close_to_tell": 1}}, "HSE06+rVV10 against r²SCAN+rVV10": {"on_each_member's_sign": {"agree": 12, "disagree": 0}, "on_each_pair's_order": {"agree": 63, "disagree": 1, "too_close_to_tell": 2}, "mean_difference": 0.00333, "mean_absolute_difference_as_percent_of_the_mean_size": 2.2, "mean_absolute_difference_in_changes_between_members_as_percent_of_their_mean_size": 4.3}, "rev-vdW-DF2 against r²SCAN+rVV10": {"on_each_member's_sign": {"agree": 12, "disagree": 0}, "on_each_pair's_order": {"agree": 64, "disagree": 0, "too_close_to_tell": 2}, "mean_difference": -0.362, "mean_absolute_difference_as_percent_of_the_mean_size": 7.7, "mean_absolute_difference_in_changes_between_members_as_percent_of_their_mean_size": 8.8}, "RPBE against r²SCAN+rVV10": {"on_each_member's_sign": {"agree": 12, "disagree": 0}, "on_each_pair's_order": {"agree": 63, "disagree": 1, "too_close_to_tell": 2}, "mean_difference": -0.203, "mean_absolute_difference_as_percent_of_the_mean_size": 7.2, "mean_absolute_difference_in_changes_between_members_as_percent_of_their_mean_size": 13.3}}}, {"quantity": "the atom's binding energy in the deepest minimum that was found at the opening with the sheet's atoms in their places, from the free atom (positive where it binds), in eV", "methods_and_checks": ["Plane-wave PAW DFT in our DFT code, on a neutral, free-standing sheet. r²SCAN+rVV10 (in TaS₂ and NbS₂, rev-vdW-DF2) relaxed the minima and paths, which the learned potential PET-MAD-S 1.6 proposed, and the other functionals are single points at its structures. The barriers are unchecked, as we found no measured one for a metal's passage through a known opening. Against related measurements, mostly on supported sheets or bulk crystals, r²SCAN+rVV10 missed two of our marks. Taking a top under the free atom's energy plus 0.3 eV as passable, it gave 4 of 5 reported outcomes (3 of them inferred with DFT's help), but not the only one that was blocked, Au at bilayer silica. For K on graphene it gave a binding 46% (0.46 eV) stronger, and a height just over 7% lower, than those on graphite, against marks of 25% and 7%. It met our marks on 6 bond lengths in graphene's holes (1.2% off on average; 4 are EXAFS fits of N-doped carbon powders) and on adatoms' sites and magnetism (5 of 6 right, but not Co's site). The search can miss a lower path or minimum. A second one, with other random starts and twice the effort, moved 5 of 58 random cases' barriers by over 0.1 eV: one down by 0.4 eV (53%), and four up by 8 to 14%. Another learned potential led DFT to a barrier over 0.1 eV lower in 2 of 27 (by 4 to 5%), and to such a deeper minimum in 1 of 28 (by 7% of its binding). Cells about twice as large moved 10 barriers by 0.05 eV on average (1.5% of their mean, but 45% of the smallest), and their binding energies by up to 7%, though the cases that depend most on the k-mesh weren't among them. In 4 cases VASP, on the same structures, differed by up to 0.02 eV in the barrier (at most 8%) and up to 0.13 eV in the binding energy (29% of that one)."], "members": [{"member": "a 21.8° tilt boundary of pentagons and heptagons, with B–B bonds", "r²SCAN+rVV10": 0.28, "HSE06+rVV10": 0.28, "rev-vdW-DF2": 0.32, "RPBE": -0.04}, {"member": "a 21.8° tilt boundary of pentagons and heptagons, with N–N bonds", "r²SCAN+rVV10": 0.38, "HSE06+rVV10": 0.23, "rev-vdW-DF2": 0.63, "RPBE": 0.26}, {"member": "no defect", "r²SCAN+rVV10": 0.18, "HSE06+rVV10": 0.19, "rev-vdW-DF2": 0.18, "RPBE": -0.12}, {"member": "a single B vacancy", "note": "The program couldn't confirm that the top is a first-order saddle. At the top an electronic state lies 0.05 eV under the one that the band followed. Its energy is given, though the structure isn't that state's own saddle.", "r²SCAN+rVV10": 7.15, "HSE06+rVV10": 7.62, "rev-vdW-DF2": 7.54, "RPBE": 6.69}, {"member": "a single B vacancy whose 3 rim atoms are replaced by O", "r²SCAN+rVV10": 0.21, "HSE06+rVV10": 0.2, "rev-vdW-DF2": 0.2, "RPBE": -0.12}, {"member": "a single N vacancy", "r²SCAN+rVV10": 3.34, "HSE06+rVV10": 3.68, "rev-vdW-DF2": 3.5, "RPBE": 2.75}, {"member": "a divacancy", "r²SCAN+rVV10": 4.93, "HSE06+rVV10": 5.24, "rev-vdW-DF2": 5.06, "RPBE": 4.17}, {"member": "a four-atom hole (one B and its three neighbours)", "r²SCAN+rVV10": 1.18, "HSE06+rVV10": 1.32, "rev-vdW-DF2": 1.25, "RPBE": 0.53}, {"member": "a four-atom hole (one N and its three neighbours)", "r²SCAN+rVV10": 6.46, "HSE06+rVV10": 6.55, "rev-vdW-DF2": 5.54, "RPBE": 4.37}, {"member": "a four-atom hole (one N and its three neighbours) whose 6 rim atoms are replaced by O", "r²SCAN+rVV10": 0.24, "HSE06+rVV10": 0.23, "rev-vdW-DF2": 0.22, "RPBE": -0.12}, {"member": "a four-atom hole (one N and its three neighbours) whose 6 rim atoms each carry one H", "r²SCAN+rVV10": 0.24, "HSE06+rVV10": 0.24, "rev-vdW-DF2": 0.24, "RPBE": -0.13}, {"member": "a six-atom hole (one ring)", "r²SCAN+rVV10": 4.55, "HSE06+rVV10": 4.65, "rev-vdW-DF2": 4.75, "RPBE": 3.96}, {"member": "a six-atom hole (one ring) whose 6 rim atoms each carry one H", "r²SCAN+rVV10": 0.22, "HSE06+rVV10": 0.22, "rev-vdW-DF2": 0.21, "RPBE": -0.11}], "agreement": {"margin": 0.1, "all methods": {"on_each_member's_sign": {"agree": 7, "disagree": 5, "too_close_to_tell": 1}, "on_each_pair's_order": {"agree": 57, "disagree": 0, "too_close_to_tell": 21}}, "HSE06+rVV10 against r²SCAN+rVV10": {"on_each_member's_sign": {"agree": 13, "disagree": 0}, "on_each_pair's_order": {"agree": 57, "disagree": 0, "too_close_to_tell": 21}, "mean_difference": 0.0992, "mean_absolute_difference_as_percent_of_the_mean_size": 5.6, "mean_absolute_difference_in_changes_between_members_as_percent_of_their_mean_size": 6.7}, "rev-vdW-DF2 against r²SCAN+rVV10": {"on_each_member's_sign": {"agree": 13, "disagree": 0}, "on_each_pair's_order": {"agree": 62, "disagree": 0, "too_close_to_tell": 16}, "mean_difference": 0.0215, "mean_absolute_difference_as_percent_of_the_mean_size": 7.5, "mean_absolute_difference_in_changes_between_members_as_percent_of_their_mean_size": 9.7}, "RPBE against r²SCAN+rVV10": {"on_each_member's_sign": {"agree": 7, "disagree": 5, "too_close_to_tell": 1}, "on_each_pair's_order": {"agree": 62, "disagree": 0, "too_close_to_tell": 16}, "mean_difference": -0.559, "mean_absolute_difference_as_percent_of_the_mean_size": 24.8, "mean_absolute_difference_in_changes_between_members_as_percent_of_their_mean_size": 15.0}}}]}